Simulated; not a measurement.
{"formula": "ZrCrP", "space_group": "P4/nmm", "property": "relaxed structure and formation energy", "method": {"name": "r²SCAN", "program": "dft", "known_error": "On magnetic metals in our tests, it missed measured formation enthalpies by 0.08 eV per atom and volumes by 2% on average. Its competing phases and elements may have used any of our builds. Put on one zero, their energies agreed within 0.13 meV per atom in nine of ten, but about one magnetic run in fifty ended in another state."}, "notes": ["A learned potential took the relaxation's first steps, and DFT finished it. No distortion of lower symmetry was looked for, except any that an order of spins or orbitals brings, so the crystal may be unstable against one.", "The hull is built from a list of measured and predicted phases of these elements, in the same method. Most of those were relaxed by a learned potential and then loosely by DFT, which in a few left the potential's cell as it was.", "In our tests the cohesive energies of 22 transition metals missed by 0.4 eV per atom on average, and a compound carries its elements' errors in proportion.", "The states at the Fermi level are averaged over about 0.1 eV.", "r²SCAN puts the magnetic metals Cr, Fe and Co too low in energy beside many of their compounds, so one that has been made can seem unstable, most of all where that element is among its competing phases. In our tests, the formation energies of CoSb, Co₂P, Zr₂Co, HfCo₂, FeGe, FeSi and Cr₃Si lay about 0.1 to 0.2 eV per atom above measured ones, but those of Pt's alloys with Cr or Fe (CrPt₃, FePt, FePt₃ and Fe₃Pt) lay about as far below.", "r²SCAN can give a metal moments that are too large, or that the real one lacks, and can choose the wrong order.", "r²SCAN's large moments on Cr made several metals' volumes over 5% too large in our tests."], "structure": {"origin_choice": 2, "cell": {"a": 3.669, "c": 6.879}, "sites": [["Zr", "2c", 0.25, 0.25, 0.3503], ["Cr", "2a", 0.75, 0.25, 0], ["P", "2c", 0.25, 0.25, 0.7556]], "relaxed_in": "r²SCAN", "before_relaxation": {"source": "a calculated one from the Alexandria database", "space_group": "C2/m", "cell": {"a": 5.187, "b": 5.121, "c": 6.777, "beta": 90.99}, "sites": [["Zr", "4i", 0.2459, 0, 0.3491], ["Cr", "4g", 0, 0.22, 0], ["P", "4i", 0.2636, 0, 0.7652]]}}, "values": {"formation_energy_eV_per_atom": -1.005, "energy_above_hull_meV_per_atom": 33, "cohesive_energy_eV_per_atom": 5.19, "band_gap_eV": 0.0, "states_at_fermi_level_per_eV_per_atom": 0.47, "unenhanced_sommerfeld_coefficient_mJ_per_K2_per_mol_of_atoms": 1.1, "density_g_per_cm3": 6.25, "volume_Å3_per_atom": 15.44, "magnetic_order": "antiferromagnetic", "kind_of_order_is_decided_in_this_method": true, "net_moment_μB_per_formula_unit": 0.0, "dimensions_of_bonding": 3, "is_polar": false, "nearest_neighbours_Å": {"Cr–P": 2.49, "Zr–P": 2.69}, "neighbours": {"Zr": "5 P (4 at 2.69 and 1 at 2.79 Å), 4 Cr at 3.03 Å and 8 Zr (4 at 3.31 and 4 at 3.67 Å)", "Cr": "4 P at 2.49 Å, 4 Cr at 2.59 Å and 4 Zr at 3.03 Å [CrP₄ tetrahedron, angles 95 to 117°]", "P": "4 Cr at 2.49 Å and 5 Zr (4 at 2.69 and 1 at 2.79 Å)"}, "lowest_mixture_of_other_formulas": [{"formula": "ZrP", "space_group": "P6_3/mmc", "share_of_atoms": 0.667, "formation_energy_eV_per_atom": -1.557, "structure_is_from": "the Materials Project"}, {"formula": "Cr", "share_of_atoms": 0.333}], "energy_above_that_mixture_meV_per_atom": 33}, "notes_on_the_results": {"notes": ["The crystal's relaxation began in space group C2/m with 6 atoms in the primitive cell, and ended within 0.03 Å of the higher symmetry of space group P4/nmm.", "Through its 5 P, Zr shares edges with 8 Zr and 4 Cr, and corners with 4 Zr (Zr–P–Zr 149°) and 12 Cr. Through its 4 P, Cr shares edges with 4 Zr and 4 Cr, and corners with 12 Zr and 4 Cr (Cr–P–Cr 95°).", "The formation energy is relative to ω-Zr (lower in r²SCAN than its usual form), antiferromagnetic bcc Cr and black P (measured enthalpies usually start from red P or else from white P, which lies higher).", "Another structure of this formula, one from the Materials Project in space group Pnma, lies 12 meV per atom below the crystal. That structure has a formation energy of −1.017 eV per atom and 15.4 Å³ per atom, and is listed with 12 atoms in its primitive cell. On its own mesh of k-points, that structure's gap is zero in r²SCAN (a full calculation may find another magnetic order, and a gap that differs by about 1 eV). The Materials Project or the COD lists a sample in that space group."]}, "run_times": {"relaxation_and_ground_state": ["The learned potential PET-OMat, first guess at the structure, which DFT may not use (6 atoms): 8 s on 4 vCPUs (AMD EPYC).", "r²SCAN single point, 21 runs: from 5 s (6 atoms, 486 k-points, light settings) to 22 s (6 atoms, 968 k-points, spin-polarised) on 4 vCPUs (AMD EPYC), summing to 4.2 min.", "r²SCAN single point, 11 runs (spin-polarised): from 7 s (12 atoms, 216 k-points, light settings) to 32 s (24 atoms, 128 k-points, light settings) on 16 vCPUs, summing to 2.4 min.", "r²SCAN relaxation, 10 runs: from 12 s (6 atoms, 392 k-points, spin-polarised, 8 steps) to 32 s (12 atoms, 200 k-points, spin-polarised, 8 steps) on 16 vCPUs, summing to 3.6 min.", "r²SCAN single point with band energies (6 atoms, 968 k-points, bands at 234 k-points, spin-polarised): 13 s on 16 vCPUs (AMD EPYC).", "Together these used 1.9 vCPU-hours."]}}